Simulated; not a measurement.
{"formula": "Na2SO3", "space_group": "P-3", "property": "cell", "units": {"volume": "Å³ per atom", "a": "Å", "c": "Å"}, "notes": ["A calculated cell leaves out zero-point and thermal expansion, unless its method names them.", "The starting structure is a calculated one from the Materials Project, with 12 atoms in the primitive cell.", "A method without structure_from relaxed the crystal itself. Its time sums all of its runs on this crystal, with any search of magnetic orders. A method with structure_from starts from that ground state, whose runs its time leaves out, and so does one with relaxed_again_from, which then relaxes the crystal by its own method. Runs on elements and free atoms, which many crystals share, are mostly left out too. Machines differ, so like runs' times can differ severalfold. K-points are counted before symmetry."], "calculated": {"learned potentials": [{"method": "MACE-MPA-0 (a learned potential that was trained on PBE), at its own relaxed structure and not DFT's", "program": "UPET 0.3.1; MACE 0.3.16; ASE 3.30", "calculation": "a look by learned potentials", "values": {"volume": 14.06}, "vCPU_hours": 0.52, "longest_run": "The learned potentials MACE-MPA-0, PET-MAD, PET-OMat and PET-OMATPES, relaxation in each (32 atoms): 1.9 min on 4 vCPUs (AMD EPYC)", "time_is_shared_with": ["PET-MAD", "PET-OMATPES", "PET-OMat"]}, {"method": "PET-MAD (a learned potential that was trained on r²SCAN), at its own relaxed structure and not DFT's", "program": "UPET 0.3.1; MACE 0.3.16; ASE 3.30", "calculation": "a look by learned potentials", "values": {"volume": 12.8}, "vCPU_hours": 0.52, "longest_run": "The learned potentials MACE-MPA-0, PET-MAD, PET-OMat and PET-OMATPES, relaxation in each (32 atoms): 1.9 min on 4 vCPUs (AMD EPYC)", "time_is_shared_with": ["PET-OMATPES", "PET-OMat", "MACE-MPA-0"]}, {"method": "PET-OMat (a learned potential that was trained on PBE), at its own relaxed structure and not DFT's", "program": "UPET 0.3.1; MACE 0.3.16; ASE 3.30", "calculation": "a look by learned potentials", "values": {"volume": 13.7}, "vCPU_hours": 0.52, "longest_run": "The learned potentials MACE-MPA-0, PET-MAD, PET-OMat and PET-OMATPES, relaxation in each (32 atoms): 1.9 min on 4 vCPUs (AMD EPYC)", "time_is_shared_with": ["PET-MAD", "PET-OMATPES", "MACE-MPA-0"]}, {"method": "PET-OMATPES (a learned potential that was trained on r²SCAN), at its own relaxed structure and not DFT's", "program": "UPET 0.3.1; MACE 0.3.16; ASE 3.30", "calculation": "a look by learned potentials", "values": {"volume": 12.77}, "vCPU_hours": 0.52, "longest_run": "The learned potentials MACE-MPA-0, PET-MAD, PET-OMat and PET-OMATPES, relaxation in each (32 atoms): 1.9 min on 4 vCPUs (AMD EPYC)", "time_is_shared_with": ["PET-MAD", "PET-OMat", "MACE-MPA-0"]}], "the local density approximation": [{"method": "LDA", "program": "our DFT code", "values": {"volume": 12.26, "a": 5.361, "c": 5.91}, "vCPU_hours": 0.064, "longest_run": "Our DFT code, LDA single point (12 atoms, 324 k-points): 14 s on 4 vCPUs (Intel Xeon)"}], "GGAs": [{"method": "AM05", "program": "VASP 6.6.1", "values": {"volume": 13.62, "a": 5.509, "c": 6.217}}, {"method": "BLYP", "program": "our DFT code", "values": {"volume": 14.15, "a": 5.564, "c": 6.332}, "vCPU_hours": 0.077, "longest_run": "Our DFT code, BLYP single point (12 atoms, 294 k-points): 16 s on 4 vCPUs (Intel Xeon)"}, {"method": "PBE", "program": "VASP 6.6.1", "values": {"volume": 13.81, "a": 5.535, "c": 6.248}}, {"method": "PBE", "program": "our DFT code", "values": {"volume": 13.81, "a": 5.535, "c": 6.248}, "vCPU_hours": 0.062, "longest_run": "Our DFT code, PBE single point (12 atoms, 294 k-points): 15 s on 4 vCPUs (Intel Xeon)"}, {"method": "PBEsol", "program": "our DFT code", "values": {"volume": 13.17, "a": 5.466, "c": 6.109}, "vCPU_hours": 0.046, "longest_run": "Our DFT code, PBEsol single point (12 atoms, 294 k-points): 14 s on 4 vCPUs (Intel Xeon)"}, {"method": "PBEsol", "program": "VASP 6.6.1", "values": {"volume": 13.19, "a": 5.47, "c": 6.109}}, {"method": "revPBE", "program": "our DFT code", "values": {"volume": 14.66, "a": 5.619, "c": 6.433}, "vCPU_hours": 0.06, "longest_run": "Our DFT code, revPBE single point with band energies (12 atoms, 4×4×4 k-mesh, bands at 89 k-points): 15 s on 4 vCPUs (Intel Xeon)"}, {"method": "RPBE", "program": "our DFT code", "values": {"volume": 14.8, "a": 5.634, "c": 6.459}, "vCPU_hours": 0.061, "longest_run": "Our DFT code, RPBE single point with band energies (12 atoms, 4×4×4 k-mesh, bands at 89 k-points): 23 s on 4 vCPUs (Intel Xeon)"}], "GGAs with dispersion forces": [{"method": "BEEF-vdW", "program": "VASP 6.6.1", "values": {"volume": 13.81, "a": 5.545, "c": 6.224}}, {"method": "optB86b-vdW", "program": "VASP 6.6.1", "values": {"volume": 13.16, "a": 5.479, "c": 6.074}}, {"method": "optB88-vdW", "program": "VASP 6.6.1", "values": {"volume": 13.12, "a": 5.474, "c": 6.067}}, {"method": "PBE+D3", "program": "our DFT code", "values": {"volume": 13.06, "a": 5.47, "c": 6.048}, "vCPU_hours": 0.061, "longest_run": "Our DFT code, PBE+D3 single point (12 atoms, 294 k-points): 16 s on 4 vCPUs (Intel Xeon)"}, {"method": "rev-vdW-DF2", "program": "VASP 6.6.1", "values": {"volume": 13.21, "a": 5.482, "c": 6.093}}, {"method": "revPBE+D3", "program": "our DFT code", "values": {"volume": 13.11, "a": 5.489, "c": 6.029}, "vCPU_hours": 0.05, "longest_run": "Our DFT code, revPBE+D3 single point with band energies (12 atoms, 72 k-points, bands at 89 k-points): 12 s on 4 vCPUs (Intel Xeon)"}, {"method": "rVV10", "program": "VASP 6.6.1", "values": {"volume": 13.19, "a": 5.479, "c": 6.089}}, {"method": "vdW-DF-cx", "program": "VASP 6.6.1", "values": {"volume": 13.37, "a": 5.502, "c": 6.119}}, {"method": "vdW-DF2", "program": "VASP 6.6.1", "values": {"volume": 13.67, "a": 5.536, "c": 6.179}}, {"method": "vdW-DF3-opt2", "program": "VASP 6.6.1", "values": {"volume": 13.05, "a": 5.463, "c": 6.057}}], "meta-GGAs": [{"method": "LAK", "program": "VASP 6.6.1", "values": {"volume": 12.71, "a": 5.416, "c": 6.001}}, {"method": "MS2", "program": "VASP 6.6.1", "values": {"volume": 12.97, "a": 5.444, "c": 6.066}}, {"method": "revTPSS", "program": "VASP 6.6.1", "values": {"volume": 13.46, "a": 5.503, "c": 6.159}}, {"method": "r²SCAN", "program": "our DFT code", "values": {"volume": 12.97, "a": 5.45, "c": 6.051}, "vCPU_hours": 0.074, "longest_run": "Our DFT code, r²SCAN single point (12 atoms, 294 k-points): 15 s on 4 vCPUs (Intel Xeon)"}, {"method": "r²SCAN", "program": "VASP 6.6.1", "values": {"volume": 12.88, "a": 5.44, "c": 6.029}}, {"method": "r²SCAN", "program": "ABINIT 10.8.3", "values": {"volume": 13.06, "a": 5.461, "c": 6.068}}, {"method": "r²SCAN+D3", "program": "our DFT code", "values": {"volume": 12.66, "a": 5.42, "c": 5.974}, "vCPU_hours": 0.076, "longest_run": "Our DFT code, r²SCAN+D3 single point (12 atoms, 324 k-points): 16 s on 4 vCPUs (Intel Xeon)"}, {"method": "r²SCAN+D4", "program": "our DFT code", "values": {"volume": 12.8, "a": 5.433, "c": 6.011}, "vCPU_hours": 0.077, "longest_run": "Our DFT code, r²SCAN+D4 single point (12 atoms, 294 k-points): 16 s on 4 vCPUs (Intel Xeon)"}, {"method": "r²SCAN+rVV10", "program": "our DFT code", "values": {"volume": 12.72, "a": 5.426, "c": 5.987}, "vCPU_hours": 0.081, "longest_run": "Our DFT code, r²SCAN+rVV10 single point (12 atoms, 72 k-points, spin-polarised): 12 s on 4 vCPUs (Intel Xeon)"}, {"method": "SCAN", "program": "VASP 6.6.1", "values": {"volume": 12.71, "a": 5.417, "c": 5.999}}], "hybrid functionals": [{"method": "B3LYP", "program": "our DFT code", "values": {"volume": 13.53, "a": 5.498, "c": 6.202}, "vCPU_hours": 0.18, "longest_run": "Our DFT code, r²SCAN single point (12 atoms, 294 k-points): 15 s on 4 vCPUs (Intel Xeon)"}, {"method": "HSE06", "program": "our DFT code", "values": {"volume": 13.29, "a": 5.473, "c": 6.148}, "vCPU_hours": 0.2, "longest_run": "Our DFT code, HSE06 relaxation (12 atoms, 18 k-points, 8 steps): 16 s on 16 vCPUs (AMD EPYC)"}, {"method": "HSE06", "program": "VASP 6.6.1", "values": {"volume": 13.31, "a": 5.474, "c": 6.154}}, {"method": "HSE06+D3", "program": "our DFT code", "values": {"volume": 12.49, "a": 5.396, "c": 5.941}, "vCPU_hours": 0.2, "longest_run": "Our DFT code, r²SCAN+rVV10 single point (12 atoms, 72 k-points, spin-polarised): 12 s on 4 vCPUs (Intel Xeon)"}, {"method": "HSEsol", "program": "our DFT code", "values": {"volume": 12.82, "a": 5.421, "c": 6.047}, "vCPU_hours": 0.92, "longest_run": "Our DFT code, HSEsol relaxation (12 atoms, 18 k-points, 5 steps): 2.7 min on 16 vCPUs (AMD EPYC)"}, {"method": "PBE0", "program": "our DFT code", "values": {"volume": 13.26, "a": 5.47, "c": 6.141}, "vCPU_hours": 0.21, "longest_run": "Our DFT code, PBE0 relaxation (12 atoms, 18 k-points, 8 steps): 17 s on 16 vCPUs (AMD EPYC)"}, {"method": "r²SCAN0", "program": "our DFT code", "values": {"volume": 12.75, "a": 5.416, "c": 6.021}, "vCPU_hours": 0.21, "longest_run": "Our DFT code, r²SCAN0 relaxation (12 atoms, 18 k-points, 7 steps): 21 s on 16 vCPUs (Intel Xeon)"}, {"method": "r²SCANh", "program": "our DFT code", "values": {"volume": 12.88, "a": 5.436, "c": 6.04}, "vCPU_hours": 0.18, "longest_run": "Our DFT code, r²SCAN single point (12 atoms, 294 k-points): 15 s on 4 vCPUs (Intel Xeon)"}]}, "without_a_value": [{"methods": ["r²SCAN-L in VASP"], "why": "Our set-up doesn't run it."}, {"methods": ["OFR2 in VASP"], "why": "Our set-up doesn't run it."}]}